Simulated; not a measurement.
{"formula": "Y5Si4", "space_group": "P2_1/c", "property": "surface energy and work function", "of": {"face": "(1 0 0)", "termination": "Si, with Y at 0.88 Å and Y at 1.17 Å beneath it as cut"}, "method": {"name": "r²SCAN on a slab", "program": "dft", "known_error": "In our r²SCAN tests on four faces of Fe and Ni, work functions were 0.25 to 1.0 eV too low, and Fe's mean surface energy matched measurement; other magnets' are untested."}, "notes": ["Those differ slightly, which adds to the error of any difference between the runs, and can by itself fail a check.", "The slab was started in the crystal's magnetic order, and no other was tried at the face.", "The surface stress is rough: in our test on one face of a metal, it went from 0.8 to 1.9 N/m with the mesh and the thickness.", "The cut breaks 13.8 Y–Si (2.89 to 3.14 Å) and 3.5 Si–Si (2.43 Å) bonds per nm², besides 6.9 Y–Si (3.88 Å) contacts, for the two new faces together.", "The slab is bare and stoichiometric. A learned potential (PET-OMat) chose its cut and starting positions, from which r²SCAN relaxed it, with its middle held. A reconstruction may have been missed, and no other thickness was tried."], "caution": "The crystal's structure or ground state is in some doubt; see the notes after the results.", "values": {"surface_energy_J_per_m2": 1.12, "work_function_eV": 4.53, "tensile_surface_stress_averaged_over_directions_N_per_m": 0.5, "outer_atoms_move_out_from_slab_middle_A": {"Si": -0.14}}, "structure": {"cell": {"a": 14.674, "b": 7.678, "c": 7.537, "beta": 94.38}, "sites": [["Y", "4e", 0.1018, 0.1791, 0.489], ["Y", "4e", 0.118, 0.6632, 0.6389], ["Y", "4e", 0.2461, 0.0037, 0.8238], ["Y", "4e", 0.3786, 0.6783, 0.6735], ["Y", "4e", 0.3984, 0.1841, 0.5243], ["Si", "4e", 0.0439, 0.5315, 0.2881], ["Si", "4e", 0.2521, 0.1284, 0.2105], ["Si", "4e", 0.2518, 0.6088, 0.9509], ["Si", "4e", 0.4583, 0.5266, 0.3572]], "relaxed_in": "r²SCAN", "starting_structure": "a calculated one from the Materials Project", "slab": {"atoms": 36, "thickness_A": 14.6, "surface_cell": {"a": 7.54, "b": 7.68, "gamma": 90.0}}}, "ground_state": {"method": "r²SCAN", "program": "dft", "energy_above_hull_meV_per_atom": 11, "magnetic_order": "ferromagnetic"}, "notes_on_the_results": {"notes": ["The remaining notes are on the crystal's structure and ground state.", "DFT often gives a metal weak moments that the real one lacks, so this one's may not be real."]}, "run_times": {"this_property": ["The learned potential PET-OMat, first guess at the structure, which DFT may not use (36 atoms): 10 s on 4 vCPUs (Intel Xeon).", "The learned potential PET-OMat, screening and relaxations of candidate slabs, 4 runs: from 2.2 min (at most 96 atoms, 1 face) to 4.2 min (at most 177 atoms, 3 faces) on 16 vCPUs (AMD EPYC), summing to 13 min.", "r²SCAN relaxation in a fixed cell, 3 runs (spin-polarised, cell with vacuum): from 96 s (36 atoms, 25 k-points, 5 steps) to 11 min (72 atoms, 15 k-points, 9 steps) on 16 vCPUs (AMD EPYC), summing to 18 min.", "r²SCAN single point, 5 runs (spin-polarised): from 95 s (36 atoms, 64 k-points, cell with vacuum) to 8.8 min (72 atoms, 32 k-points, cell with vacuum) on 16 vCPUs (AMD EPYC), summing to 24 min.", "r²SCAN single point (72 atoms, 32 k-points, spin-polarised, cell with vacuum): 5.5 min on 32 vCPUs (AMD EPYC).", "r²SCAN relaxation in a fixed cell, with its SCF unconverged (72 atoms, 15 k-points, spin-polarised, cell with vacuum): 63 min on 16 vCPUs (AMD EPYC).", "r²SCAN relaxation in a fixed cell (72 atoms, 15 k-points, spin-polarised, cell with vacuum, 8 steps): 4.5 h on 32 vCPUs (Intel Xeon).", "r²SCAN single point (72 atoms, 32 k-points, spin-polarised, cell with vacuum): 49 min on 32 vCPUs (AMD EPYC).", "Together these used 206 vCPU-hours.", "These runs were for 4 cuts of its faces together."]}}